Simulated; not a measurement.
{"subject": "Segregation of P to the coincidence interface of Cu(111) with O-terminated α-quartz SiO2(0001)", "series": ["Guests at the coincidence interface of Cu(111) with O-terminated α-quartz SiO2(0001), in which the guest changes", "P at the interfaces of Cu (fcc), in which the other material or the faces that meet changes"], "method": "Plane-wave PAW r²SCAN, at a cutoff of 540 eV, with no spin–orbit coupling, zero-point energy or entropy. The periodic cell has 138 sites and one guest for every 0.66 nm² of the interface, 8.8 Å from its images. Its size is fixed, and its second interface, whose atoms are held, is 14.3 Å away across the Cu. The learned potential PET-MAD proposed forms at the interface from 66 starts. r²SCAN relaxed 7 of those forms, mostly the likeliest to be lowest. The perfect crystal, in a cell of 108 sites, was searched likewise. The starts had the guest both on sites and in holes, and an atom that it replaces goes to the perfect crystal. A guest beside a vacancy wasn't tried, and a large one may lie lower there. Nor was it tried on the sites of the SiO2 or inside that, where it may lie lower. Relaxations ran to 0.015 eV/Å, looser than the program's default, on 6 k-points with a Gaussian smearing of 0.25 eV. Each energy is a single point on 36 k-points, at a smearing of 0.15 eV, with a search for lower electronic states, extrapolated to no smearing. In those the program solves a few k-points and interpolates to the rest, which isn't its default, and the search's trials take a coarser mesh. The other cells' meshes are about as dense. The other methods are such single points on r²SCAN's lowest structures, scaled to their own volume of Cu: PBEsol (510 eV, lengths × 0.9964) and RPBE (510 eV, lengths × 1.0269). Neighbours are an element's atoms up to 1.25 times as far as its nearest. A segregation energy is a form's energy less that of the guest's lowest form in the perfect crystal, so a negative one means that the interface binds it. Whether the guest would dissolve or precipitate isn't tested.", "known_errors": "In our tests on 6 cases at interfaces, twice the area moved the lowest segregation energy by 0.04 eV on average (8% of the mean size, and at most 0.11 eV), and the change in the work of separation by 0.07 eV on average (8% of the mean size, and at most 0.18 eV). Harder searches on other potentials found a form over 0.05 eV lower, in the bulk or at the interface, in none of 20 random cases, and on the faces in 4 of 20. None of those tests had a compound wire or SiO2. ", "lab_check": "Too few measurements could be compared to pass or fail our segregation energies at interfaces. Against the only one, a loosely measured enthalpy at Al's interface with Al₂O₃, r²SCAN bound the guest too weakly, by 57% of the measured size.", "clean_interface": {"method": "r²SCAN", "surface_cells_of_wire_and_partner": [4, 1], "angle_between_their_shortest_lattice_vectors_deg": 0.0, "wire_strain_percent": 0, "partner_principal_strains_percent": [2.8, 2.8], "wire_thickness_A": 14.3, "partner_thickness_A": 10.9, "wire_atoms_in_a_full_layer": 12, "wire_atoms_added_at_the_interface": 3, "wires_outer_layers": [{"atoms": 3, "spacing_from_the_partners_first_layer_A": 0.12}, {"atoms": 12, "spacing_from_the_partners_first_layer_A": 2.1}], "pairs_across_the_interface": {"Cu-O": {"shortest_A": 1.81, "within_2.38_A": {"pairs_per_nm2": 18.1, "mean_A": 1.93}}, "Cu-Si": {"shortest_A": 2.73, "within_2.92_A": {"pairs_per_nm2": 9.0, "mean_A": 2.76}}}, "work_of_separation_J_m2": 4.25, "parted_face": "The faces keep the interface's own arrangement or number of atoms, so they aren't both perfect.", "work_of_adhesion_against_a_perfect_face_J_m2": 3.77, "work_of_parting_one_layer_within_the_wire_J_m2": 3.17, "bonds_that_the_partners_bare_face_formed_A": {"O-O": [1.61, 1.61, 1.61]}, "found_by": "learned potentials' searches over translations and the number of the wire's atoms, with the lowest forms relaxed in r²SCAN. The orientation and termination were chosen, and the interface was kept sharp."}, "in_the_perfect_crystal": [{"form": "in place of Cu", "r²SCAN": {"site_without_the_guest": {"neighbours": "12 Cu at a mean 2.53 Å", "Voronoi_volume_A3": 11.4}, "guest_to_neighbours_A": {"Cu": [2.52, 2.52, 2.52, 2.52, 2.53, 2.53, 2.53, 2.53, 2.53, 2.53, 2.53, 2.53]}, "guest_Voronoi_volume_A3": 11.4, "largest_move_of_the_host_A": 0.03, "guest_Bader_charge_e": -0.57}}], "at_the_interface": [{"form": "in place of Cu, 0.7 Å from the plane, towards the SiO2 (the roomiest site)", "such_places_per_nm2": 4.52, "r²SCAN": {"site_without_the_guest": {"neighbours": "2 O at a mean 1.81 Å and 4 Cu at a mean 2.66 Å", "Voronoi_volume_A3": 13.3}, "guest_off_that_site_A": 0.35, "guest_to_neighbours_A": {"O": [1.6, 1.61], "Cu": [2.17, 2.18]}, "guest_Voronoi_volume_A3": 10.6, "largest_move_of_the_host_A": 0.89, "guest_Bader_charge_e": 1.56, "segregation_energy_eV": -0.99}}, {"form": "in place of Cu, 1.4 Å from the plane", "such_places_per_nm2": 4.52, "r²SCAN": {"site_without_the_guest": {"neighbours": "10 Cu at a mean 2.50 Å and 4 O at a mean 3.39 Å", "Voronoi_volume_A3": 12.8}, "guest_to_neighbours_A": {"Cu": [2.34, 2.35, 2.36, 2.41, 2.42, 2.45, 2.49, 2.61, 2.66, 2.77]}, "guest_Voronoi_volume_A3": 12.3, "largest_move_of_the_host_A": 0.17, "guest_Bader_charge_e": -0.56, "segregation_energy_eV": -0.59}}, {"form": "in place of Cu, 1.4 Å from the plane", "such_places_per_nm2": 4.52, "r²SCAN": {"site_without_the_guest": {"neighbours": "10 Cu at a mean 2.50 Å and 4 O at a mean 3.39 Å", "Voronoi_volume_A3": 12.9}, "guest_to_neighbours_A": {"Cu": [2.34, 2.35, 2.36, 2.41, 2.47, 2.47, 2.47, 2.62, 2.64, 2.77]}, "guest_Voronoi_volume_A3": 12.5, "largest_move_of_the_host_A": 0.12, "guest_Bader_charge_e": -0.57, "segregation_energy_eV": -0.58}}, {"form": "on a site of Cu, whose atom it has pushed into a hole, 1.1 Å from the plane", "such_places_per_nm2": 4.52, "r²SCAN": {"site_without_the_guest": {"neighbours": "1 O at a mean 2.05 Å and 10 Cu at a mean 2.59 Å", "Voronoi_volume_A3": 11.9}, "guest_off_that_site_A": 0.46, "guest_to_neighbours_A": {"Cu": [2.16, 2.32, 2.36, 2.4, 2.44, 2.47, 2.47, 2.52, 2.53]}, "guest_Voronoi_volume_A3": 11.2, "largest_move_of_the_host_but_for_the_pushed_atom_A": 0.81, "guest_Bader_charge_e": -0.53, "segregation_energy_eV": -0.17}}, {"form": "on a site of Cu, whose atom it has pushed into a hole, 1.1 Å from the plane", "such_places_per_nm2": 4.52, "r²SCAN": {"site_without_the_guest": {"neighbours": "1 O at a mean 2.03 Å and 10 Cu at a mean 2.58 Å", "Voronoi_volume_A3": 11.7}, "guest_off_that_site_A": 0.42, "guest_to_neighbours_A": {"Cu": [2.16, 2.33, 2.36, 2.41, 2.42, 2.44, 2.49, 2.51, 2.54]}, "guest_Voronoi_volume_A3": 11.2, "largest_move_of_the_host_but_for_the_pushed_atom_A": 0.75, "guest_Bader_charge_e": -0.53, "segregation_energy_eV": -0.17}}, {"form": "interstitial, with an atom of Cu pushed out of its site, 0.4 Å from the plane, towards the SiO2", "such_places_per_nm2": 4.52, "r²SCAN": {"site_without_the_guest": {"neighbours": "2 O at a mean 1.81 Å and 4 Cu at a mean 2.66 Å", "Voronoi_volume_A3": 13.3}, "guest_off_that_site_A": 1.94, "guest_to_neighbours_A": {"O": [1.6, 1.67], "Cu": [2.18, 2.21, 2.58]}, "guest_Voronoi_volume_A3": 11.2, "largest_move_of_the_host_but_for_the_pushed_atom_A": 0.93, "guest_Bader_charge_e": 1.42, "segregation_energy_eV": -0.12}}, {"form": "in place of Cu, 3.3 Å from the plane (the tightest site)", "such_places_per_nm2": 4.52, "r²SCAN": {"site_without_the_guest": {"neighbours": "12 Cu at a mean 2.52 Å", "Voronoi_volume_A3": 11.2}, "guest_to_neighbours_A": {"Cu": [2.38, 2.38, 2.44, 2.44, 2.51, 2.52, 2.52, 2.53, 2.54, 2.62, 2.62, 2.69]}, "guest_Voronoi_volume_A3": 11.2, "largest_move_of_the_host_A": 0.09, "guest_Bader_charge_e": -0.51, "segregation_energy_eV": 0.13}}], "lowest_form": {"segregation_energy_eV": {"r²SCAN": -0.99, "PBEsol": -1.03, "RPBE": -1.03}, "agreement": "The methods agree on the sign. In r²SCAN, PBEsol and RPBE the interface binds the guest. They span 0.04 eV, or 4% of the largest."}, "cohesion": {"method": "The cell is parted between its two materials by 13 Å of vacuum, with a dipole correction, and relaxed. The change in the work of separation is the guest's energy on the faces less that in its lowest form at the interface (Rice and Wang's measure), so a positive one strengthens it and a negative one embrittles it. This is ideal brittle parting, with no plasticity, and it matters only as far as the guest gathers there. r²SCAN relaxed 3 of the potential's forms on the faces. The two materials stay joined at the cell's second interface.", "lab_check": "This sort missed its lab check, of the sign of a guest's effect on adhesion. With the guest in the lowest form that counted on either face, r²SCAN (in some cases r²SCAN+rVV10) had the right sign in 12 of 13 cases where it lowers a measured adhesion, and in 6 of 11 where it raises one (3 of 11 before we found values on oxides' faces unsound, and stopped counting them). With the guest kept on the wire's face those were 9 of 13 and 9 of 11. Most of the measurements are loose, and a bare face can be far more reactive than a real one.", "doubts": ["The bare oxygen-rich face is far more reactive than a real one, and the lowest way of pairing its oxygens wasn't searched for.", "Some of these results are doubtful; see the notes after them."], "with_the_guest_on_the_face_of_the_wire": {"form": "in place of Cu, in the outermost plane of the face of Cu, which is only of adatoms", "r²SCAN": {"site_without_the_guest": {"neighbours": "5 Cu at a mean 2.42 Å"}, "guest_to_neighbours_A": {"Cu": [2.25, 2.25, 2.32, 2.32, 2.45]}, "largest_move_of_the_host_A": 0.21, "guest_Bader_charge_e": -0.45, "change_in_work_function_eV": 0.3, "segregation_energy_eV": -1.6}, "change_in_work_of_separation_eV_per_guest": {"r²SCAN": -0.61, "PBEsol": -0.4, "RPBE": -0.28}, "at_this_coverage": {"r²SCAN": {"J_m2": -0.15, "percent_of_the_clean_work": -3.5}}, "agreement": "The methods agree on the sign. In r²SCAN, PBEsol and RPBE it lowers the work of this parting, which may not be the easiest. They span 0.33 eV, or 54% of the largest."}, "with_the_guest_on_the_face_of_the_other_material": "No value is given. That parting may be the easier one.", "notes_on_the_results": {"doubts": ["The clean Cu parts more easily within itself, so this isn't where the joint would break, and its own atoms may also gain by staying on the other face."]}}, "structure": {"about": "The lowest form at the interface, relaxed in r²SCAN, in Å, from the guest outwards. The interface is normal to z.", "cell": [[7.585, 4.379, 0.0], [-7.585, 4.379, 0.0], [0.928, 1.624, 25.148]], "atoms": "P 0.00 0.00 0.00; O 1.18 0.60 0.90; O -1.06 -0.58 1.06; Cu -0.72 1.12 -1.71; Cu 0.63 -1.19 -1.71; Cu 1.88 1.06 -1.75; Si -1.02 -2.15 1.60; Cu -1.95 -1.13 -1.78; Si 1.32 2.08 1.63; O 0.45 -2.27 2.21; O -1.21 -3.16 0.37; O 0.97 3.24 0.57; O 0.34 1.99 2.89; Cu 0.61 3.24 -1.50; Cu 3.13 -1.12 -1.47; O -3.52 0.79 0.49; O 3.50 -1.01 0.61; Cu -3.23 1.01 -1.53; Cu -0.70 -3.32 -1.58; Cu -0.65 -0.39 -3.78; O -2.16 2.44 2.12; Cu 0.59 1.81 -3.70; Cu 1.88 -0.42 -3.70; Cu 1.83 -3.34 -1.73; Si -1.18 2.16 3.39; O -2.18 -2.42 2.68; O 2.85 2.29 2.13; Si -3.61 2.08 1.48; Si 1.53 -2.42 3.40; O -1.66 0.81 4.12; Cu -1.96 1.77 -3.70; Cu 0.57 -2.60 -3.71; O 1.58 -1.07 4.29; Cu 4.35 1.08 -1.80; Cu -3.20 -0.37 -3.73; Cu 4.93 0.10 0.36; Cu -1.91 -2.60 -3.75; Cu -4.46 -1.17 -1.79; Cu -5.10 -0.12 0.35; Cu 3.12 1.79 -3.79; Cu 3.14 -2.58 -3.64; O 3.51 0.76 4.12; Si 3.93 2.10 3.34; O -4.62 1.71 2.71; Si 2.44 0.02 5.11; O -1.15 3.44 4.36; O -3.63 -1.00 4.31; Cu 4.38 -0.42 -3.73; Si -2.69 0.05 5.11; Cu 0.62 0.33 -5.78; Cu 5.63 -1.14 -1.72; O 1.43 1.11 5.74; Cu -1.93 0.33 -5.80; Cu -0.66 -1.87 -5.80; Cu -0.67 2.52 -5.74; Cu 1.86 -1.87 -5.75; O -1.81 -0.71 6.23; Cu 1.86 2.52 -5.79; Cu 3.13 0.32 -5.79; O -1.07 -3.18 5.75; Si -0.13 4.41 5.16; Cu -3.18 -1.86 -5.78; Cu -5.75 -0.40 -3.73; O -3.68 1.15 5.76; Cu 0.58 -4.06 -5.77; O 3.29 -0.71 6.26; O 0.66 3.59 6.30; Cu -4.47 0.33 -5.76; Si -1.28 -2.08 6.91; Si 1.23 2.21 6.91; Cu 4.38 -1.88 -5.77; O 0.15 -1.84 7.60; O -6.54 0.68 4.24; Cu 6.93 -0.40 -3.64; Cu -0.66 1.06 -7.83; Cu 0.61 -1.14 -7.82; Cu 5.66 0.31 -5.77; Cu 1.87 1.06 -7.84; O 0.14 1.69 7.98; Cu -1.93 -1.14 -7.85; Si -3.81 2.27 6.91; O -2.37 2.50 7.58; O 2.67 2.49 7.59; Cu 0.59 3.24 -7.84; Cu 3.12 -1.14 -7.84; Cu -3.19 1.05 -7.84; Cu -0.67 -3.33 -7.84; Cu 1.86 -3.32 -7.82; Si -1.29 2.00 8.68; Cu 4.40 1.06 -7.83; Cu -4.45 -1.14 -7.83; Si 1.24 -2.38 8.68; O -4.91 1.76 7.97; O 5.20 1.77 7.95; O -1.77 0.69 9.48; Si 3.77 2.00 8.68; Cu 5.66 -1.15 -7.82; Cu -0.65 -0.41 -9.87; O 1.43 -1.21 9.82; O 3.29 0.69 9.48; Cu 1.86 -0.41 -9.89; Cu 0.60 1.78 -9.91; Cu -1.92 1.78 -9.89; Cu 0.61 -2.59 -9.89; O -1.10 3.17 9.82; Cu -3.20 -0.41 -9.89; Cu -1.92 -2.60 -9.91; O -3.63 -1.21 9.82; Cu 3.13 -2.60 -9.90; Cu 4.40 -0.41 -9.87; Cu 1.61 0.53 10.84; Cu -0.67 -4.79 -9.89; Cu -4.45 -2.59 -9.90; Cu -0.93 0.45 11.21; Cu -3.45 0.53 10.84; Cu -5.71 -0.41 -9.87; Cu 0.21 -1.71 11.28; Cu 0.29 2.63 11.19; Cu -2.24 -1.75 11.19; Cu 2.82 -1.75 11.19; O -6.83 0.69 9.48; Cu -2.32 2.67 11.28; Cu 2.74 2.67 11.28; Cu 4.13 0.45 11.21; Cu 0.59 0.29 -11.98; Cu -1.92 0.31 -11.90; Cu -0.64 -1.85 -11.95; Cu -0.67 2.51 -11.96; Cu 1.86 -1.87 -11.96; Cu 3.14 0.30 -11.90; Cu -3.19 -1.87 -11.97; Cu 0.61 -4.07 -11.90; Cu -5.98 0.45 11.21; Cu 6.67 0.53 10.84; Cu -4.47 0.29 -11.98; Cu -1.94 -4.09 -11.98; Cu 4.42 -1.85 -11.95; Cu -5.69 -1.85 -11.95"}, "run_times": ["relaxations with the learned potential PET-MAD, which propose the guest's sites, 3 runs (108 to 138 atoms): 177 to 709 s each on 16 vCPUs (AMD EPYC).", "r²SCAN relaxation, 16 runs (108 to 139 atoms): 102 to 1,138 s each on 8 vCPUs (AMD EPYC, Intel Xeon).", "r²SCAN single point, with a search for lower electronic states, in the DFT code, 2 runs (108 to 138 atoms): 44 s each on one H200.", "r²SCAN single point, with a search for lower electronic states, in the DFT code, 9 runs (108 to 139 atoms): 820 to 1,276 s each on 16 vCPUs (AMD EPYC, AMD EPYC 9755, Intel Xeon).", "PBEsol stresses of the perfect crystal, for its lattice, in the DFT code (1 atoms): 4 s on 16 vCPUs (AMD EPYC).", "PBEsol single point, with a search for lower electronic states, in the DFT code, 2 runs (108 to 138 atoms): 484 to 1,742 s each on 16 vCPUs (Intel Xeon).", "PBEsol single point, with a search for lower electronic states, in the DFT code (108 atoms): 24 s on one H200.", "RPBE stresses of the perfect crystal, for its lattice, in the DFT code (1 atoms): 5 s on 16 vCPUs (AMD EPYC).", "RPBE single point, with a search for lower electronic states, in the DFT code, 2 runs (108 to 138 atoms): 389 to 456 s each on 16 vCPUs (AMD EPYC, Intel Xeon).", "RPBE single point, with a search for lower electronic states, in the DFT code, 3 runs (108 to 138 atoms): 30 to 48 s each on one H200.", "PBEsol single point, with a search for lower electronic states, in the DFT code, 3 runs (138 atoms): 28 to 45 s each on one H100.", "r²SCAN relaxation (138 atoms): 218 s on 16 vCPUs (AMD EPYC).", "r²SCAN relaxation, 5 runs (138 to 139 atoms): 14 to 23 s each on one H100.", "r²SCAN single point, with a search for lower electronic states, in the DFT code (138 atoms): 73 s on one H100.", "RPBE single point, with a search for lower electronic states, in the DFT code (138 atoms): 43 s on one H100."]}